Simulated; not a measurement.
{"formula": "Sr2Fe2Ge2C", "space_group": "C2/m", "property": "plasma frequency and Fermi velocity", "method": {"name": "r²SCAN", "program": "The DFT code and BoltzTraP2 26.3.1", "known_error": "In our tests on 28 metals, its plasma frequencies missed the measured ones by 13% in the median and were mostly too high, most of all in the magnets Fe and FeSn, at 1.7 and 2.6 times the measured."}, "notes": ["BoltzTraP2 interpolated the bands from 457 irreducible k-points. The sums over the Fermi surface are at 300 K, without spin–orbit coupling. The plasma frequency is Drude's, unscreened. All electrons are taken to have one mean free path λ, which isn't calculated. Correlations that make electrons heavier are left out.", "These are the figures of the magnetic order that is given, and can change much with that order.", "The remaining notes are on the crystal's structure and ground state.", "r²SCAN puts the magnetic metals Cr, Fe and Co too low in energy beside many of their compounds, so one that has been made can seem unstable, most of all where that element is among its competing phases.", "r²SCAN can give a metal moments that are too large, or that the real one lacks, and can choose the wrong order."], "structure": {"cell": {"a": 11.362, "b": 4.176, "c": 7.376, "beta": 127.9}, "sites": [["Sr", "4i", 0.4419, 0, 0.6988], ["Fe", "4i", 0.1844, 0, 0.0801], ["Ge", "4i", 0.188, 0, 0.7553], ["C", "2a", 0, 0, 0]], "relaxed_in": "r²SCAN", "starting_structure": "a calculated one from the Alexandria database"}, "values": {"plasma_frequency_eV": 1.99, "rms_fermi_velocity_1e5_m_per_s": 2.37, "resistivity_times_mean_free_path_1e-16_ohm_m2": 32.8, "lowest_plasma_frequency_eV": 1.41, "highest_plasma_frequency_eV": 2.64, "resistivity_times_mean_free_path_along_best_axis_1e-16_ohm_m2": 19.7, "resistivity_times_mean_free_path_along_worst_axis_1e-16_ohm_m2": 61.2}, "ground_state": {"method": "r²SCAN", "program": "dft", "energy_above_hull_meV_per_atom": 149, "magnetic_order": "antiferromagnetic"}, "notes_on_the_results": {"notes": ["The plasma frequency is 2.64 eV along b, 1.73 along a and 1.41 normal to the ab plane, with a root mean square of 1.99. On their own k-mesh, these sums have 0.53 states per eV and atom at the Fermi level.", "The resistivity times λ is 19.7 × 10⁻¹⁶ Ω m² along b, 41.4 at 9° from a and 61.2 at 9° from the normal to the ab plane, with a harmonic mean of 32.8."]}, "run_times": {"this_property": ["r²SCAN single point with band energies, 3 runs (7 atoms, 768 k-points, spin-polarised): from 34 s (bands at 164 k-points) to 50 s (bands at 320 k-points) on 16 vCPUs (AMD EPYC), summing to 2.2 min.", "BoltzTraP2, band interpolation and Boltzmann transport, 2 runs (7 atoms, 8 bands): 4 s (164 irreducible k-points) and 4 s (457 irreducible k-points) on 4 vCPUs (AMD EPYC).", "Together these used 35 vCPU-minutes."]}}